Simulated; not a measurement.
{"formula": "Rh3Zn2Al", "space_group": "Cmmm", "property": "relaxed structure and formation energy", "method": {"name": "r²SCAN", "program": "dft", "known_error": "On alloys and other crystals with few anions or none in our tests, it missed measured formation enthalpies by 0.05 eV per atom and volumes by 1.5% on average. Its competing phases and elements may have used any of our builds. Put on one zero, their energies agreed within 0.13 meV per atom in nine of ten, but about one magnetic run in fifty ended in another state."}, "notes": ["A learned potential took the relaxation's first steps, and DFT finished it. No distortion of lower symmetry was looked for, except any that an order of spins or orbitals brings, so the crystal may be unstable against one.", "The hull is built from a list of measured and predicted phases of these elements, in the same method. Most of those were relaxed by a learned potential and then loosely by DFT, which in a few left the potential's cell as it was.", "In our tests the cohesive energies of 22 transition metals missed by 0.4 eV per atom on average, and a compound carries its elements' errors in proportion.", "The states at the Fermi level are averaged over about 0.1 eV.", "A label such as Rh1 counts that element's sites, in the structure's order.", "The formation energy is relative to fcc Rh, hcp Zn and fcc Al.", "Our list of phases has no other structure of this formula, so none was compared."], "structure": {"cell": {"a": 4.212, "b": 12.633, "c": 5.969}, "sites": [["Rh", "4k", 0, 0, 0.2523], ["Rh", "8n", 0, 0.332, 0.2543], ["Zn", "2b", 0.5, 0, 0], ["Zn", "2c", 0.5, 0, 0.5], ["Zn", "4i", 0, 0.1666, 0], ["Al", "4j", 0, 0.1656, 0.5]], "relaxed_in": "r²SCAN", "before_relaxation": {"source": "a calculated one from the Alexandria database", "space_group": "Cmmm", "cell": {"a": 4.261, "b": 12.76, "c": 6.04}, "sites": [["Rh", "4k", 0, 0, 0.2532], ["Rh", "8n", 0, 0.3314, 0.2553], ["Zn", "2b", 0.5, 0, 0], ["Zn", "2c", 0.5, 0, 0.5], ["Zn", "4i", 0, 0.1662, 0], ["Al", "4j", 0, 0.1652, 0.5]]}}, "values": {"formation_energy_eV_per_atom": -0.726, "energy_above_hull_meV_per_atom": 0, "cohesive_energy_eV_per_atom": 4.54, "band_gap_eV": 0.0, "states_at_fermi_level_per_eV_per_atom": 0.33, "unenhanced_sommerfeld_coefficient_mJ_per_K2_per_mol_of_atoms": 0.77, "density_g_per_cm3": 9.76, "volume_Å3_per_atom": 13.23, "magnetic_order": "none", "dimensions_of_bonding": 3, "is_polar": false, "nearest_neighbours_Å": {"Rh–Al": 2.56, "Rh–Zn": 2.57}, "neighbours": {"Rh1": "2 Al at 2.56 Å, 6 Zn (2 at 2.57 and 4 at 2.59 Å) and 6 Rh (1 at 2.96, 4 at 2.99 and 1 at 3.01 Å)", "Rh2": "3 Al (1 at 2.56 and 2 at 2.57 Å), 5 Zn (2 at 2.58, 2 at 2.60 and 1 at 2.61 Å) and 6 Rh at 2.93 to 3.04 Å", "Zn1": "8 Rh (4 at 2.59 and 4 at 2.61 Å) and 6 Zn at 2.98 Å", "Zn2": "8 Rh (4 at 2.57 and 4 at 2.58 Å), 4 Al at 2.97 Å and 2 Zn at 2.98 Å", "Zn3": "8 Rh (2 at 2.58, 2 at 2.59 and 4 at 2.60 Å), 4 Zn at 2.98 Å and 2 Al at 2.98 Å", "Al": "8 Rh (4 at 2.56 and 4 at 2.57 Å), 4 Zn (2 at 2.97 and 2 at 2.98 Å) and 2 Al at 3.00 Å"}, "lowest_mixture_of_other_formulas": [{"formula": "Rh4Zn3Al", "space_group": "P4/mmm", "share_of_atoms": 0.667, "formation_energy_eV_per_atom": -0.654, "structure_is_from": "Alexandria"}, {"formula": "Rh2ZnAl", "space_group": "P4/mmm", "share_of_atoms": 0.333, "formation_energy_eV_per_atom": -0.865, "structure_is_from": "OQMD"}], "energy_above_that_mixture_meV_per_atom": -1}, "notes_on_the_results": {"notes": ["The relaxed crystal is itself among the listed phases, one from Alexandria.", "No lower state came from starting with parallel spins."]}, "run_times": {"relaxation_and_ground_state": ["The learned potential PET-MAD, first guess at the structure, which DFT may not use (12 atoms): 17 s on 4 vCPUs (AMD EPYC).", "r²SCAN single point, 5 runs (12 atoms): from 11 s (192 k-points, light settings) to 23 s (540 k-points) on 4 vCPUs (AMD EPYC), summing to 82 s.", "r²SCAN relaxation, 2 runs (12 atoms): 11 s (270 k-points, 6 steps) and 12 s (540 k-points, 4 steps) on 16 vCPUs (AMD EPYC).", "r²SCAN single point with band energies (12 atoms, 320 k-points, bands at 244 k-points): 14 s on 16 vCPUs (AMD EPYC).", "Together these used 16 vCPU-minutes."]}}